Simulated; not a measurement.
{"material": "Hf0.5Zr0.5O2 with Li on 6.25% of the cation sites and compensating vacancies on 4.69% of the O sites, stress-free", "series": ["Fluorite oxides with 2 Li on cation sites and 3 anion vacancies, in a cell of 32 formula units, stress-free: the host changes", "Hf0.5Zr0.5O2 with 2 X on cation sites and 3 anion vacancies, in a cell of 32 formula units, stress-free: the element X changes"], "method": "Plane-wave PAW DFT in our DFT code, with static nuclei, in a neutral periodic cell of 32 formula units, Hf15Zr15Li2O61. Structures were searched with the learned potential PET-MAD, which also proposed the steps, and relaxed on r²SCAN+rVV10's forces at the k-point (¼, ¼, ¼). Values in r²SCAN, PBEsol and LDA are each relaxed again in that functional, on its own lattice, and HSE06's are single points on the r²SCAN+rVV10 structures. Energies, gaps and charges are taken on four k-points that include Γ, after a search for lower electronic states, which also tries spin in the main method, and in the others if the gap is narrow. A gap is between the last filled and the first empty level there, a defect's included. The smooth cutoff is centred at 570 eV, or 510 eV in HSE06. The cell's edges are free and its angles held, but for the monoclinic phase's own. The polar phase's long axis is a, its polar and spacer layers alternate along b, and its polar axis is c. Space groups are those of the pure oxides. Each phase was tested for a plateau by relaxing its atoms further, towards 0.001 eV/Å, and then its cell if they moved, and any fall of over 0.5 meV per formula unit was kept. The cations are in one fixed quasi-random arrangement. Coordinations are Hoppe's effective ones, with their weighted bond lengths. PET-MAD tried each compensating vacancy or guest anion on each site in turn, separately in each stress-free phase. With several such vacancies that reaches only a few of their arrangements, so a phase's lowest one may lie several to tens of meV per formula unit under the one that is given. The search for the tetragonal phase leans against forms in which Hf and Zr lose their eighth bond, and of two searches for a sevenfold phase, one that keeps it whole is preferred to one that half collapses. Two cells' levels are lined up by the mean electrostatic potential at their O atoms. There is no vibrational, surface or interface energy.", "known_errors": ["The checks against measurements give mean differences, for r²SCAN+rVV10 unless another method is named. Our marks were set beforehand. A value's is in brackets, and changes between compositions or stresses have to be within 50% of their size, with 80% going the right way.", "The polar phase's lattice constants, against measured ones of HfO2 with Ce, Y or Zr and of ZrO2: 0.6% off on 16 values (mark 1%). This met our marks.", "The HSE06 gap, against a film of Hf0.5Zr0.5O2: 6% too high on 1 value (mark 10%). This met our marks.", "The tetragonal phase's energy over the monoclinic's at 0 K, against the heats of that change in hot HfO2 and ZrO2: 28% too high on 2 values (mark 30%); the change is 98% off. This missed our marks.", "Whether the dopants with which one lab found a high remanent polarisation (Y, La, Sr, Ba, Nd, Sm and Er) favour polar over monoclinic HfO2, at 6.25%, more than those with a low one (Al, Ga, In, Mg, Co and Ni): 42 of 42 pairs go the right way. This met our marks. The order within either group wasn't tested.", "Which way HfO2's phases move with more Y, Sr, Ba, Mg or Ce, against experiment: 5 of 6 go the right way. This met our marks. The wrong one is Mg's.", "Other dopants weren't checked, nor the effects of vacancies or strain.", "VASP's r²SCAN+rVV10 differs by 6% on 23 energies (of 36 meV per formula unit on average).", "In undoped crystals, on 33 energies (of 47 meV per formula unit on average), the differences from the RPA are 6% for r²SCAN+rVV10, 33% for r²SCAN, 13% for PBEsol, 35% for LDA and 50% for HSE06.", "A doped cell's stress-free phases are searched twice, the second time harder. So a lower form may remain.", "Another quasi-random arrangement of the dopants changed 84 energies between phases by 24% on average, and 28 meV per formula unit at most."], "doubts": ["Some of these results are doubtful; see the notes after them."], "energy_over_the_polar_phase_meV_per_formula_unit": {"monoclinic (P2₁/c)": {"r²SCAN+rVV10": -30.3, "r²SCAN": -45.0, "PBEsol": -45.3, "HSE06": -56.2, "methods_agree_on_the_sign": "yes among these, but the polar phase isn't kept in LDA"}, "antipolar orthorhombic (Pbca)": {"r²SCAN+rVV10": -6.9, "r²SCAN": -4.2, "PBEsol": -5.3, "HSE06": -0.3, "methods_agree_on_the_sign": "too close to tell among these, but the polar phase isn't kept in LDA"}, "tetragonal (P4₂/nmc)": {"r²SCAN+rVV10": -29.2, "r²SCAN": -28.1, "PBEsol": -30.6, "HSE06": -30.9, "methods_agree_on_the_sign": "yes among these, but the polar phase isn't kept in LDA"}}, "lowest_of_these": {"r²SCAN+rVV10": "monoclinic or tetragonal (within 2 meV)", "r²SCAN": "monoclinic", "PBEsol": "monoclinic", "HSE06": "monoclinic"}, "r²SCAN+rVV10_over_the_polar_phase_in_two_other_quasi_random_arrangements_searched_once_meV_per_formula_unit": [{"monoclinic": -30.0, "antipolar": -26.7, "tetragonal": -44.1}, {"monoclinic": -34.1, "antipolar": 0.0, "tetragonal": -44.1}], "changes": {"from": "Hf0.5Zr0.5O2, stress-free", "the monoclinic (P2₁/c) phase's energy over the polar phase's, in meV per formula unit": {"r²SCAN+rVV10": 8.6, "r²SCAN": 10.7, "PBEsol": 11.1, "HSE06": 9.4, "methods_agree_on_the_sign": "yes among these, but the polar phase isn't kept in LDA"}, "the antipolar orthorhombic (Pbca) phase's energy over the polar phase's, in meV per formula unit": {"r²SCAN+rVV10": 9.9, "r²SCAN": 8.8, "PBEsol": 8.7, "HSE06": 10.2, "methods_agree_on_the_sign": "yes among these, but the polar phase isn't kept in LDA"}, "the tetragonal (P4₂/nmc) phase's energy over the polar phase's, in meV per formula unit": {"r²SCAN+rVV10": -83.1, "r²SCAN": -84.5, "PBEsol": -81.1, "HSE06": -85.1, "methods_agree_on_the_sign": "yes among these, but the polar phase isn't kept in LDA"}, "the polar phase's gap, in eV": {"r²SCAN+rVV10": -0.22, "r²SCAN": -0.19, "PBEsol": -0.16, "HSE06": -0.21, "methods_agree_on_the_sign": "yes among these, but the polar phase isn't kept in LDA"}, "the polar phase's last filled and first empty levels, in eV": {"HSE06": [0.06, -0.15]}}, "phases": {"polar orthorhombic (Pca2₁)": {"search": "PET-MAD relaxed 395 starts, of which 207 kept this phase, and r²SCAN+rVV10 refined 8.", "r²SCAN+rVV10": {"a_b_c_A": [5.202, 5.051, 5.092], "volume_per_cation_site_A3": 33.45, "by_element": {"Li": {"coordination": 4.0, "bond_A": 2.028, "bader_charge_e": 0.91}, "Hf": {"coordination": 6.5, "bond_A": 2.116, "bader_charge_e": 2.72}, "Zr": {"coordination": 6.5, "bond_A": 2.14, "bader_charge_e": 2.69}, "O": {"coordination": 3.4, "bond_A": 2.125, "bader_charge_e": -1.36}}, "mean_anion_shifts_from_fluorite_A": {"tetragonal_along_a": 0.295, "polar_along_c": 0.193, "antipolar_along_c": 0.198}, "rms_shift_from_the_pure_phase_A": 0.23}, "r²SCAN": {"a_b_c_A": [5.225, 5.061, 5.104]}, "PBEsol": {"a_b_c_A": [5.2, 5.044, 5.085]}, "gap_eV": {"r²SCAN+rVV10": 4.36, "r²SCAN": 4.39, "PBEsol": 3.87, "HSE06": 5.51}, "lowest_sites_found": [{"what": "anion vacancy", "bonded_sites": ["Hf", "Li", "Zr"], "nearest_dopant_A": 2.2, "nearest_vacancy_A": 3.0}, {"what": "anion vacancy", "bonded_sites": ["Hf", "Li", "Zr"], "nearest_dopant_A": 2.0, "nearest_vacancy_A": 5.1}, {"what": "anion vacancy", "bonded_sites": ["Hf", "Li", "Zr"], "nearest_dopant_A": 2.0, "nearest_vacancy_A": 3.0}]}, "monoclinic (P2₁/c)": {"search": "PET-MAD relaxed 211 starts, of which 211 kept this phase, and r²SCAN+rVV10 refined 8.", "r²SCAN+rVV10": {"a_b_c_A": [5.297, 5.127, 5.158], "angles_deg": [90.0, 90.0, 99.2], "volume_per_cation_site_A3": 34.57, "by_element": {"Li": {"coordination": 4.3, "bond_A": 2.043, "bader_charge_e": 0.91}, "Hf": {"coordination": 6.5, "bond_A": 2.116, "bader_charge_e": 2.71}, "Zr": {"coordination": 6.4, "bond_A": 2.129, "bader_charge_e": 2.67}, "O": {"coordination": 3.4, "bond_A": 2.121, "bader_charge_e": -1.35}}}, "r²SCAN": {"a_b_c_A": [5.313, 5.142, 5.169], "angles_deg": [90.0, 90.0, 99.3]}, "PBEsol": {"a_b_c_A": [5.29, 5.123, 5.158], "angles_deg": [90.0, 90.0, 99.5]}, "LDA": {"a_b_c_A": [5.244, 5.081, 5.119], "angles_deg": [90.0, 90.0, 99.5]}, "gap_eV": {"r²SCAN+rVV10": 4.19, "r²SCAN": 4.24, "PBEsol": 3.75, "LDA": 3.71, "HSE06": 5.33}, "last_filled_and_first_empty_levels'_shifts_from_the_polar_phase_eV": {"HSE06": [-0.02, -0.19]}, "lowest_sites_found": [{"what": "anion vacancy", "bonded_sites": ["Hf", "Li", "Zr"], "nearest_dopant_A": 2.0, "nearest_vacancy_A": 2.8}, {"what": "anion vacancy", "bonded_sites": ["Hf", "Li", "Zr"], "nearest_dopant_A": 2.0, "nearest_vacancy_A": 6.2}, {"what": "anion vacancy", "bonded_sites": ["Hf", "Li", "Zr"], "nearest_dopant_A": 2.1, "nearest_vacancy_A": 2.8}]}, "antipolar orthorhombic (Pbca)": {"search": "PET-MAD relaxed 243 starts, of which 227 kept this phase, and r²SCAN+rVV10 refined 13.", "r²SCAN+rVV10": {"a_b_c_A": [5.221, 4.999, 5.103], "volume_per_cation_site_A3": 33.3, "by_element": {"Li": {"coordination": 4.3, "bond_A": 2.068, "bader_charge_e": 0.91}, "Hf": {"coordination": 6.6, "bond_A": 2.118, "bader_charge_e": 2.72}, "Zr": {"coordination": 6.5, "bond_A": 2.14, "bader_charge_e": 2.68}, "O": {"coordination": 3.4, "bond_A": 2.127, "bader_charge_e": -1.36}}}, "r²SCAN": {"a_b_c_A": [5.233, 5.014, 5.118]}, "PBEsol": {"a_b_c_A": [5.216, 4.993, 5.097]}, "LDA": {"a_b_c_A": [5.172, 4.955, 5.053]}, "gap_eV": {"r²SCAN+rVV10": 4.24, "r²SCAN": 4.25, "PBEsol": 3.75, "LDA": 3.77, "HSE06": 5.38}, "last_filled_and_first_empty_levels'_shifts_from_the_polar_phase_eV": {"HSE06": [-0.1, -0.23]}, "lowest_sites_found": [{"what": "anion vacancy", "bonded_sites": ["Li", "Zr", "Zr"], "nearest_dopant_A": 2.1, "nearest_vacancy_A": 2.7}, {"what": "anion vacancy", "bonded_sites": ["Hf", "Li", "Zr"], "nearest_dopant_A": 2.0, "nearest_vacancy_A": 4.7}, {"what": "anion vacancy", "bonded_sites": ["Hf", "Hf", "Li"], "nearest_dopant_A": 2.0, "nearest_vacancy_A": 2.7}]}, "tetragonal (P4₂/nmc)": {"search": "PET-MAD relaxed 235 starts, of which 222 kept this phase, and r²SCAN+rVV10 refined 18.", "r²SCAN+rVV10": {"a_b_c_A": [5.098, 5.122, 5.09], "volume_per_cation_site_A3": 33.22, "by_element": {"Li": {"coordination": 4.4, "bond_A": 2.067, "bader_charge_e": 0.91}, "Hf": {"coordination": 6.5, "bond_A": 2.122, "bader_charge_e": 2.73}, "Zr": {"coordination": 6.8, "bond_A": 2.153, "bader_charge_e": 2.69}, "O": {"coordination": 3.5, "bond_A": 2.137, "bader_charge_e": -1.36}}, "rms_shift_from_the_pure_phase_A": 0.4, "share_of_Hf_and_Zr_with_eight_bonds_of_those_that_vacancies_allow": 0.48}, "r²SCAN": {"a_b_c_A": [5.123, 5.142, 5.1]}, "PBEsol": {"a_b_c_A": [5.102, 5.12, 5.08]}, "LDA": {"a_b_c_A": [5.047, 5.071, 5.04]}, "gap_eV": {"r²SCAN+rVV10": 4.39, "r²SCAN": 4.44, "PBEsol": 3.92, "LDA": 3.88, "HSE06": 5.54}, "last_filled_and_first_empty_levels'_shifts_from_the_polar_phase_eV": {"HSE06": [-0.02, 0.01]}, "note": "It's nearer to the cubic phase than to the tetragonal one, and that shift is from the cubic one.", "lowest_sites_found": [{"what": "anion vacancy", "bonded_sites": ["Li", "Zr", "Zr", "Zr"], "nearest_dopant_A": 2.2, "nearest_vacancy_A": 5.7}, {"what": "anion vacancy", "bonded_sites": ["Hf", "Hf", "Hf", "Li"], "nearest_dopant_A": 2.2, "nearest_vacancy_A": 3.6}, {"what": "anion vacancy", "bonded_sites": ["Hf", "Hf", "Li", "Zr"], "nearest_dopant_A": 2.2, "nearest_vacancy_A": 3.6}]}, "non-polar orthorhombic (Pbcn)": {"search": "PET-MAD relaxed 515 starts, of which 11 kept this phase, and r²SCAN+rVV10 refined 3.", "not_found": "In r²SCAN+rVV10 it relaxed to a structure nearer to the tetragonal phase. It ended 0.38 Å rms from the pure tetragonal phase, with 4 atoms over 0.7 Å from its sites, and 20% of the way to the antipolar phase. That end lies at +30.0 meV per formula unit from the polar phase."}}, "r²SCAN+rVV10_structure_of_the_polar_phase": {"cell_A": [[10.405, 0.0, 0.0], [0.0, 10.102, 0.0], [0.0, 0.0, 10.183]], "fractional_positions": {"Li": "0.0146 0.0464 0.9909; 0.2193 0.5091 0.2941", "Hf": "0.0170 0.0121 0.4858; 0.9830 0.2387 0.7492; 0.0136 0.5004 0.5056; 0.9789 0.7268 0.2618; 0.2665 0.2451 0.5039; 0.2573 0.7400 0.4846; 0.5071 0.2427 0.2647; 0.4870 0.2426 0.7515; 0.5071 0.5094 0.9946; 0.5110 0.5114 0.4958; 0.4770 0.7357 0.2449; 0.7366 0.0115 0.7491; 0.7677 0.2393 0.9989; 0.7693 0.2398 0.4982; 0.7506 0.7408 0.0109", "Zr": "0.9898 0.2418 0.2403; 0.0212 0.5080 0.0099; 0.0060 0.7452 0.7442; 0.2548 0.0198 0.2513; 0.2303 0.0024 0.7441; 0.2533 0.2326 0.9867; 0.2348 0.5022 0.7463; 0.2579 0.7436 0.9905; 0.5102 0.0055 0.0032; 0.5150 0.0016 0.5008; 0.4817 0.7391 0.7416; 0.7478 0.0047 0.2408; 0.7307 0.5039 0.2515; 0.7389 0.5095 0.7554; 0.7640 0.7483 0.5091", "O": "0.1416 0.1243 0.1247; 0.1241 0.1470 0.3728; 0.1328 0.1384 0.6195; 0.1197 0.1492 0.8650; 0.0869 0.3999 0.1691; 0.1791 0.4072 0.4538; 0.0639 0.4075 0.6846; 0.1855 0.4076 0.9294; 0.1105 0.6922 0.1169; 0.1051 0.6367 0.3839; 0.1388 0.6430 0.6261; 0.1147 0.6276 0.8725; 0.1571 0.8908 0.3707; 0.0831 0.8955 0.6339; 0.1417 0.8783 0.8813; 0.3917 0.1489 0.1295; 0.3745 0.1150 0.3768; 0.3898 0.1073 0.6267; 0.3608 0.0992 0.8779; 0.4253 0.3482 0.4189; 0.3182 0.3336 0.6820; 0.4268 0.3417 0.9265; 0.3832 0.6228 0.1102; 0.3637 0.6149 0.3713; 0.3813 0.6056 0.6177; 0.3637 0.6082 0.8664; 0.3274 0.8749 0.1374; 0.4122 0.8599 0.3976; 0.3282 0.8492 0.6484; 0.4235 0.8516 0.9029; 0.6403 0.1399 0.1286; 0.6249 0.1364 0.3791; 0.6365 0.1450 0.6274; 0.6106 0.1402 0.8794; 0.5509 0.4103 0.1736; 0.6710 0.3973 0.4189; 0.5669 0.4097 0.6776; 0.6805 0.4109 0.9290; 0.6306 0.6381 0.1273; 0.6089 0.6443 0.3747; 0.6366 0.6379 0.6258; 0.6111 0.6454 0.8766; 0.5818 0.8956 0.1646; 0.6775 0.9020 0.4175; 0.5817 0.8982 0.6643; 0.6883 0.9081 0.9239; 0.8881 0.1131 0.1195; 0.8704 0.1067 0.3696; 0.8867 0.1054 0.6176; 0.8598 0.1171 0.8654; 0.8159 0.3420 0.1745; 0.9282 0.3429 0.4192; 0.8174 0.3456 0.6687; 0.9265 0.3549 0.9201; 0.8771 0.5973 0.1353; 0.8572 0.6071 0.3825; 0.8899 0.6091 0.6333; 0.8690 0.6484 0.8848; 0.8487 0.8501 0.1538; 0.9191 0.8491 0.4166; 0.8339 0.8490 0.6853"}}, "notes_on_the_results": {"doubts": ["The cell that is listed as the polar phase is strongly distorted, and lies 28% of the way to the tetragonal phase. The other energies count from it.", "In LDA, the polar phase relaxed to a structure nearer to the tetragonal phase. It ended 0.32 Å rms from the pure tetragonal phase, with 2 atoms over 0.7 Å from its sites, and 16% of the way to the antipolar phase.", "The cell that is listed as tetragonal is so only on average. It has distorted with the cell's own period, and only 48% of the Hf and Zr that could have eight bonds keep them. An undistorted tetragonal phase would lie higher."]}, "run_times": ["one phase's search with PET-MAD, and its r²SCAN+rVV10 relaxations in our DFT code, 20 runs (93 atoms): 652 to 8,251 s each on 8 vCPUs (AMD EPYC, AMD EPYC 9755, Intel Xeon, Intel Xeon 6975P-C).", "tighter r²SCAN+rVV10 relaxations of the phases in our DFT code, 12 runs (93 atoms): 65 to 96 s each on 8 vCPUs (AMD EPYC 9755).", "r²SCAN+rVV10 single points in our DFT code, with a search for lower electronic states and Bader charges (93 atoms): 1,975 s on 8 vCPUs (AMD EPYC 9755).", "the phases, bands and saddle relaxed again in r²SCAN, in our DFT code, with steps from PET-MAD (93 atoms): 1,824 s on 8 vCPUs (AMD EPYC 9755).", "tighter r²SCAN relaxations of the phases in our DFT code (93 atoms): 205 s on 8 vCPUs (AMD EPYC 9755).", "r²SCAN single points in our DFT code, with a search for lower electronic states (93 atoms): 682 s on 8 vCPUs (AMD EPYC 9755).", "the phases, bands and saddle relaxed again in PBEsol, in our DFT code, with steps from PET-MAD (93 atoms): 1,285 s on 8 vCPUs (AMD EPYC 9755).", "tighter PBEsol relaxations of the phases in our DFT code (93 atoms): 225 s on 8 vCPUs (AMD EPYC 9755).", "PBEsol single points in our DFT code, with a search for lower electronic states (93 atoms): 172 s on 8 vCPUs (AMD EPYC 9755).", "the phases, bands and saddle relaxed again in LDA, in our DFT code, with steps from PET-MAD (93 atoms): 337 s on 8 vCPUs (AMD EPYC 9755).", "tighter LDA relaxations of the phases in our DFT code (93 atoms): 383 s on 8 vCPUs (AMD EPYC 9755).", "LDA single points in our DFT code, with a search for lower electronic states (93 atoms): 64 s on 8 vCPUs (AMD EPYC 9755).", "HSE06 single points in our DFT code, with a search for lower electronic states, 2 runs (93 atoms): 14 to 59 s each on one H100.", "r²SCAN+rVV10 single points in our DFT code, with a search for lower electronic states, 2 runs (93 atoms): 233 to 276 s each on 8 vCPUs (AMD EPYC 9755)."]}